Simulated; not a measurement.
{"formula": "MnRu2", "space_group": "Cm", "property": "orbital make-up of the electronic states", "method": {"name": "r²SCAN, with Löwdin's projections of the states", "program": "our DFT code", "known_error": "In our tests on 61 crystals, our DFT code and VASP agreed within 0.05 eV on a centre and 1 point on a share nine times in ten, but another choice of orbitals often changes a share by 10 to 60% of itself, and typically moves a centre by 0.1 eV, or by 0.3 for an early metal's d and 0.7 for a metal's p."}, "notes": ["Our DFT code projects the states on free atoms' orbitals, made orthogonal by Löwdin's method, and our own script averages over energy, so counts and shares are approximate.", "A shell's centre is the mean energy of the middle 80% of its filled states, over all its element's atoms, and its marks are the means around their 10% and 90% points. Its count includes its share of the bonds, so a formally empty shell has one too.", "Energies are from the Fermi level, and states are counted down to −12 eV. A shell may have gaps between its marks, so its centre is a mean and needn't be a level. Weight in a distant band can pull a mark far out, and the centre too.", "Densities of states are of both spins, and are converged to about 5%, except beside narrow peaks and in dips. Those at the Fermi level are averaged over about 0.1 eV, so beside a steep edge they take in its tail.", "The rest of the states lies in shells that aren't named, such as most elements' outer s, or in no orbital, as between the atoms. Most metals' empty p shells aren't projected on, so their neighbours' counts and shares take in part of that weight.", "The remaining notes are on the crystal's structure and ground state.", "r²SCAN can give a metal moments that are too large, or that the real one lacks, and can choose the wrong order.", "r²SCAN's large moments on Mn made several metals' volumes over 5% too large in our tests."], "caution": "The crystal's structure or ground state is in some doubt; see the notes after the results.", "values": {"filled_shells": {"Mn 3d": {"electrons_per_atom": 5.6, "centre_eV": -2.92, "lower_mark_eV": -4.8, "upper_mark_eV": -0.9}, "Ru 4d": {"electrons_per_atom": 7.3, "centre_eV": -2.99, "lower_mark_eV": -5.3, "upper_mark_eV": -0.8}}, "states_at_the_fermi_level_per_eV_per_atom": 0.73, "mean_states_per_eV_per_atom_in_ranges_from_the_fermi_level": {"−1.5 to 0 eV": 1.07, "−0.3 to 0 eV": 0.75, "0 to 0.3 eV": 0.85, "0 to 1.5 eV": 0.89}, "shares_at_the_fermi_level_percent": {"Ru 4d": 67, "Mn 3d": 22, "the rest": 11}, "states_at_the_fermi_level_per_eV_per_atom_of_its_element": {"Mn 3d": 0.48, "Ru 4d": 0.73}}, "structure": {"cell": {"a": 9.712, "b": 2.713, "c": 6.316, "beta": 103.68}, "sites": [["Mn", "2a", 0, 0, 0], ["Mn", "2a", 0.3235, 0, 0.6575], ["Ru", "2a", 0.0508, 0, 0.6067], ["Ru", "2a", 0.3829, 0, 0.275], ["Ru", "2a", 0.6611, 0, 0.3313], ["Ru", "2a", 0.7191, 0, 0.9438]], "relaxed_in": "r²SCAN", "starting_structure": "a calculated one from the Alexandria database"}, "ground_state": {"method": "r²SCAN", "program": "our DFT code", "energy_above_hull_meV_per_atom": 58, "magnetic_order": "antiferromagnetic"}, "notes_on_the_results": {"notes": ["Within 1.5 eV of the Fermi level the density of states, per eV and atom and averaged over about 0.1 eV, is highest (1.28) at −1.45 eV. Within 1.5 eV of the Fermi level it is lowest (0.71) at −0.05 eV.", "The remaining notes are on the crystal's structure and ground state.", "Another structure of this formula, one from Alexandria in space group Cmcm, lies 23 meV per atom below the crystal.", "In its magnetic order, a distortion strains the crystal by up to 0.2% and shifts atoms by up to 0.05 Å, which is averaged out in the structure that is given."]}, "run_times": {"this_property": ["Our DFT code, r²SCAN single point with density of states (12 atoms, 336 k-points, 2,156-point k-mesh for the density of states, spin-polarised): 13 min on 16 vCPUs (Intel Xeon)."]}}